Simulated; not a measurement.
{"formula": "CaY3Ti4O12", "space_group": "P1", "property": "infrared spectrum", "method": {"name": "r²SCAN+U (U = 1.4 eV on Ti), from the harmonic vibrations at Γ and the Born charges, with those charges from Berry phases, and with the electronic permittivity in HSE06", "program": "dft", "known_error": "In our tests of r²SCAN on 200 measured infrared and Raman lines of 41 crystals, half of the frequencies were within 1.6% and nine in ten within 7%, soft ones worst, but no intensity was compared with a measurement; none of those tests was on a magnet."}, "notes": ["In our tests HSE06's electronic permittivity was 5% below the measured one in MnO, and 7 to 25% below PBEsol+U's in four oxides.", "By symmetry, the optical modes are 57A, seen in both Raman and infrared spectra.", "Only a few kinds of bond are examined in naming a mode's motion, so it may also stretch others.", "The lines are at their harmonic, transverse frequencies. Stability away from Γ wasn't calculated. Intensities are areas, averaged over directions and for a mole of the formula as it's written. A relative one has the largest as 100. Only the main shares of the kinetic energy are given.", "The remaining notes are on the crystal's structure and ground state.", "r²SCAN+U can choose the wrong magnetic order, or give one to a crystal that really has none.", "A U can give moments to a compound with one d electron that really has none, as it does the metal SrVO₃, and VO₂, whose ions really pair.", "With a U, an order of the d orbitals can distort a crystal far more than it really does."], "caution": "Some of these results are doubtful; see the notes after them.", "values": {"infrared_active_lines": 57, "strongest_line_cm-1": 343, "its_intensity_km_per_mol": 2244, "total_intensity_km_per_mol": 23082, "highest_polar_longitudinal_frequency_cm-1": 722, "lines": [{"frequency_cm-1": 112, "symmetry": "A", "relative_intensity": 2, "raman_active": true, "kinetic_energy": "Y 60%, O 20%"}, {"frequency_cm-1": 130, "symmetry": "A", "relative_intensity": 4, "raman_active": true, "kinetic_energy": "Y 73%, Ti 17%"}, {"frequency_cm-1": 141, "symmetry": "A", "relative_intensity": 3, "raman_active": true, "kinetic_energy": "Y 79%"}, {"frequency_cm-1": 151, "symmetry": "A", "relative_intensity": 3, "raman_active": true, "kinetic_energy": "Y 75%"}, {"frequency_cm-1": 157, "symmetry": "A", "relative_intensity": 10, "raman_active": true, "kinetic_energy": "Y 47%, Ca 23%, O 19%"}, {"frequency_cm-1": 158, "symmetry": "A", "relative_intensity": 1, "raman_active": true, "kinetic_energy": "Y 71%, O 16%"}, {"frequency_cm-1": 160, "symmetry": "A", "relative_intensity": 30, "raman_active": true, "kinetic_energy": "O 45%, Y 37%"}, {"frequency_cm-1": 168, "symmetry": "A", "relative_intensity": 11, "raman_active": true, "kinetic_energy": "Y 38%, O 32%, Ca 21%"}, {"frequency_cm-1": 181, "symmetry": "A", "relative_intensity": 1, "raman_active": true, "kinetic_energy": "Ti 40%, O 33%, Y 23%"}, {"frequency_cm-1": 183, "symmetry": "A", "relative_intensity": 4, "raman_active": true, "kinetic_energy": "Y 36%, O 29%, Ca 25%"}, {"frequency_cm-1": 196, "symmetry": "A", "relative_intensity": 9, "raman_active": true, "kinetic_energy": "Ti 60%, Ca 22%"}, {"frequency_cm-1": 203, "symmetry": "A", "relative_intensity": 31, "raman_active": true, "kinetic_energy": "O 33%, Y 30%, Ca 23%"}, {"frequency_cm-1": 217, "symmetry": "A", "relative_intensity": 11, "raman_active": true, "kinetic_energy": "Y 63%, O 17%"}, {"frequency_cm-1": 229, "symmetry": "A", "relative_intensity": 2, "raman_active": true, "kinetic_energy": "Ti 85%"}, {"frequency_cm-1": 239, "symmetry": "A", "relative_intensity": 22, "raman_active": true, "kinetic_energy": "Ca 39%, Ti 23%, O 19%"}, {"frequency_cm-1": 251, "symmetry": "A", "relative_intensity": 2, "raman_active": true, "kinetic_energy": "O 68%, Y 17%"}, {"frequency_cm-1": 259, "symmetry": "A", "relative_intensity": 9, "raman_active": true, "kinetic_energy": "O 50%, Ti 34%"}, {"frequency_cm-1": 273, "symmetry": "A", "relative_intensity": 21, "raman_active": true, "kinetic_energy": "O 62%, Ti 36%"}, {"frequency_cm-1": 276, "symmetry": "A", "relative_intensity": 17, "raman_active": true, "kinetic_energy": "O 66%, Ti 16%"}, {"frequency_cm-1": 283, "symmetry": "A", "relative_intensity": 2, "raman_active": true, "kinetic_energy": "O 91%"}, {"frequency_cm-1": 292, "symmetry": "A", "relative_intensity": 26, "raman_active": true, "kinetic_energy": "O 82%"}, {"frequency_cm-1": 296, "symmetry": "A", "relative_intensity": 6, "raman_active": true, "kinetic_energy": "O 89%"}, {"frequency_cm-1": 301, "symmetry": "A", "relative_intensity": 91, "raman_active": true, "kinetic_energy": "O 51%, Ti 48%"}, {"frequency_cm-1": 309, "symmetry": "A", "relative_intensity": 12, "raman_active": true, "kinetic_energy": "O 83%"}, {"frequency_cm-1": 313, "symmetry": "A", "relative_intensity": 2, "raman_active": true, "kinetic_energy": "O 59%, Ti 28%"}, {"frequency_cm-1": 319, "symmetry": "A", "relative_intensity": 82, "raman_active": true, "kinetic_energy": "Ti 51%, O 45%"}, {"frequency_cm-1": 333, "symmetry": "A", "relative_intensity": 9, "raman_active": true, "kinetic_energy": "O 68%, Ti 24%"}, {"frequency_cm-1": 339, "symmetry": "A", "relative_intensity": 3, "raman_active": true, "kinetic_energy": "O 78%"}, {"frequency_cm-1": 343, "symmetry": "A", "relative_intensity": 100, "raman_active": true, "kinetic_energy": "Ti 50%, O 49%"}, {"frequency_cm-1": 351, "symmetry": "A", "relative_intensity": 37, "raman_active": true, "kinetic_energy": "O 56%, Ti 36%"}, {"frequency_cm-1": 358, "symmetry": "A", "relative_intensity": 18, "raman_active": true, "kinetic_energy": "O 60%, Ti 39%"}, {"frequency_cm-1": 364, "symmetry": "A", "relative_intensity": 17, "raman_active": true, "kinetic_energy": "O 88%"}, {"frequency_cm-1": 368, "symmetry": "A", "relative_intensity": 39, "raman_active": true, "kinetic_energy": "Ti 50%, O 45%"}, {"frequency_cm-1": 375, "symmetry": "A", "relative_intensity": 23, "raman_active": true, "kinetic_energy": "O 48%, Ti 39%"}, {"frequency_cm-1": 379, "symmetry": "A", "relative_intensity": 33, "raman_active": true, "kinetic_energy": "Ti 61%, O 35%", "motion": "stretches Ti–O"}, {"frequency_cm-1": 397, "symmetry": "A", "relative_intensity": 28, "raman_active": true, "kinetic_energy": "O 86%"}, {"frequency_cm-1": 409, "symmetry": "A", "relative_intensity": 65, "raman_active": true, "kinetic_energy": "O 48%, Ti 45%"}, {"frequency_cm-1": 419, "symmetry": "A", "relative_intensity": 10, "raman_active": true, "kinetic_energy": "O 47%, Ti 46%", "motion": "stretches Ti–O"}, {"frequency_cm-1": 445, "symmetry": "A", "relative_intensity": 19, "raman_active": true, "kinetic_energy": "O 77%, Ti 20%", "motion": "stretches Ti–O"}, {"frequency_cm-1": 448, "symmetry": "A", "relative_intensity": 17, "raman_active": true, "kinetic_energy": "O 83%"}, {"frequency_cm-1": 452, "symmetry": "A", "relative_intensity": 4, "raman_active": true, "kinetic_energy": "O 97%"}, {"frequency_cm-1": 475, "symmetry": "A", "relative_intensity": 1, "raman_active": true, "kinetic_energy": "O 98%"}, {"frequency_cm-1": 476, "symmetry": "A", "relative_intensity": 0, "raman_active": true, "kinetic_energy": "O 96%", "motion": "stretches Ti–O"}, {"frequency_cm-1": 482, "symmetry": "A", "relative_intensity": 4, "raman_active": true, "kinetic_energy": "O 88%"}, {"frequency_cm-1": 484, "symmetry": "A", "relative_intensity": 3, "raman_active": true, "kinetic_energy": "O 91%", "motion": "stretches Ti–O"}, {"frequency_cm-1": 495, "symmetry": "A", "relative_intensity": 5, "raman_active": true, "kinetic_energy": "O 94%", "motion": "stretches Ti–O"}, {"frequency_cm-1": 502, "symmetry": "A", "relative_intensity": 2, "raman_active": true, "kinetic_energy": "O 96%", "motion": "stretches Ti–O"}, {"frequency_cm-1": 515, "symmetry": "A", "relative_intensity": 11, "raman_active": true, "kinetic_energy": "O 97%", "motion": "stretches Ti–O"}, {"frequency_cm-1": 518, "symmetry": "A", "relative_intensity": 3, "raman_active": true, "kinetic_energy": "O 95%", "motion": "stretches Ti–O"}, {"frequency_cm-1": 521, "symmetry": "A", "relative_intensity": 45, "raman_active": true, "kinetic_energy": "O 93%", "motion": "stretches Ti–O"}, {"frequency_cm-1": 523, "symmetry": "A", "relative_intensity": 12, "raman_active": true, "kinetic_energy": "O 96%", "motion": "stretches Ti–O"}, {"frequency_cm-1": 526, "symmetry": "A", "relative_intensity": 28, "raman_active": true, "kinetic_energy": "O 95%", "motion": "stretches Ti–O"}, {"frequency_cm-1": 546, "symmetry": "A", "relative_intensity": 44, "raman_active": true, "kinetic_energy": "O 90%", "motion": "stretches Ti–O"}, {"frequency_cm-1": 564, "symmetry": "A", "relative_intensity": 32, "raman_active": true, "kinetic_energy": "O 73%, Ti 26%", "motion": "stretches Ti–O"}, {"frequency_cm-1": 640, "symmetry": "A", "relative_intensity": 1, "raman_active": true, "kinetic_energy": "O 99%", "motion": "stretches Ti–O"}, {"frequency_cm-1": 661, "symmetry": "A", "relative_intensity": 1, "raman_active": true, "kinetic_energy": "O 97%", "motion": "stretches Ti–O"}, {"frequency_cm-1": 672, "symmetry": "A", "relative_intensity": 0, "raman_active": true, "kinetic_energy": "O 100%", "motion": "stretches Ti–O"}]}, "structure": {"cell": {"a": 5.355, "b": 5.631, "c": 7.667, "alpha": 89.85, "beta": 89.94, "gamma": 89.98}, "sites": [["Ca", "1a", 0, 0, 0], ["Y", "1a", 0.4662, 0.5074, 0.9986], ["Y", "1a", 0.5052, 0.3702, 0.5043], ["Y", "1a", 0.968, 0.8672, 0.5053], ["Ti", "1a", 0.4833, 0.9393, 0.7532], ["Ti", "1a", 0.4843, 0.9397, 0.249], ["Ti", "1a", 0.9883, 0.4352, 0.7537], ["Ti", "1a", 0.9877, 0.4359, 0.2501], ["O", "1a", 0.0998, 0.4756, 0.4961], ["O", "1a", 0.1874, 0.7451, 0.8003], ["O", "1a", 0.1966, 0.7422, 0.1983], ["O", "1a", 0.2998, 0.2571, 0.7993], ["O", "1a", 0.3094, 0.2428, 0.1979], ["O", "1a", 0.3671, 0.9809, 0.495], ["O", "1a", 0.5866, 0.8998, 0.0111], ["O", "1a", 0.6792, 0.6468, 0.3174], ["O", "1a", 0.6844, 0.6281, 0.6989], ["O", "1a", 0.7817, 0.1301, 0.3178], ["O", "1a", 0.7869, 0.1276, 0.6937], ["O", "1a", 0.8704, 0.4063, 0.0095]], "relaxed_in": "r²SCAN+U (U = 1.4 eV on Ti)", "starting_structure": "a calculated one from the Materials Project"}, "ground_state": {"method": "r²SCAN+U", "program": "dft", "energy_above_hull_meV_per_atom": 0, "magnetic_order": "ferrimagnetic", "kind_of_order_is_decided_in_this_method": false}, "notes_on_the_results": {"notes": ["The second strongest line, at 301 cm⁻¹, is 91% as strong as the strongest, so a small error could make them change places.", "The Born charges, as means over directions and each element's atoms, are 2.45 for Ca, 3.90 for Y, 4.25 for Ti and −2.60 for O. A line's dipole needn't follow from the mean Born charges, since their principal values run from 3.04 to 6.61 for Ti and from −4.10 to −1.54 for O.", "The remaining notes are on the crystal's structure and ground state.", "The crystal's relaxation began in space group Pm with 20 atoms in the primitive cell, and didn't keep that symmetry.", "Against the structure on which the magnetic orders were first compared, the lowest one's relaxation shifts atoms by up to 0.09 Å."]}, "run_times": {"this_property": ["r²SCAN+U finite-difference Γ-point phonons with their ground state (20 atoms, 96 k-points, spin-polarised): 56 min on 16 vCPUs (Intel Xeon).", "r²SCAN+U single point with Berry-phase polarisation, 121 runs (20 atoms, 245 k-points, spin-polarised): 41 s to 3.3 min each on 16 vCPUs, summing to 3.9 h.", "HSE06 single point (20 atoms, 36 k-points, spin-polarised): 13 min on 16 vCPUs (Intel Xeon).", "HSE06 DFPT permittivity and Born charges with their ground state (20 atoms, 36 k-points, further k-points of its own for the field's response, spin-polarised): 22 min on 32 vCPUs (Intel Xeon).", "Together these used 92 vCPU-hours."]}}